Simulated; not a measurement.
{"formula": "C5H4NBr3", "space_group": "C2/m", "property": "spin–orbit splittings at the band edges", "method": {"name": "r²SCAN with spin–orbit coupling", "program": "dft", "known_error": "In our tests on 11 semiconductors with no atom heavier than tellurium, r²SCAN's split-off energies were typically 5% under the measured ones (in Carrier and Wei, arXiv:cond-mat/0403409), while its gaps are usually too narrow, and its spin splittings have had only one test against measurement (Sakano et al., arXiv:1205.3005)."}, "notes": ["The bands, and so the gap, were made self-consistent with spin–orbit coupling, with no atom moved.", "The crystal has an inversion, which with time reversal keeps every level twofold, so no band's spins are split.", "Coordinates of k are in the reciprocal axes of the conventional cell.", "The remaining notes are on the crystal's structure and ground state.", "In a crystal of molecules, the gap in r²SCAN+rVV10 was typically 35 to 45% narrower than by G₀W₀ in our tests."], "values": {"r²SCAN_gap_without_the_coupling_eV": 2.44, "r²SCAN_gap_with_the_coupling_eV": 2.41, "valence_top_at": "Γ", "conduction_bottom_at": "near k = (0.25, 0.42, −0.33)", "valence_spin_splitting_meV": 0, "valence_spin_splitting_coefficient_α_eV_Å": 0, "conduction_spin_splitting_meV": 0, "conduction_spin_splitting_coefficient_α_eV_Å": 0}, "structure": {"cell": {"a": 11.557, "b": 6.755, "c": 10.412, "beta": 93.87}, "sites": [["C", "4i", 0.0902, 0, 0.258], ["C", "4i", 0.1416, 0, 0.1419], ["C", "4i", 0.1587, 0, 0.3721], ["C", "4i", 0.2621, 0, 0.1434], ["C", "4i", 0.3285, 0, 0.2585], ["H", "4i", 0.0905, 0, 0.051], ["H", "4i", 0.1255, 0, 0.4667], ["H", "4i", 0.3213, 0, 0.4576], ["H", "4i", 0.4227, 0, 0.2678], ["N", "4i", 0.2737, 0, 0.3679], ["Br", "4i", 0.0722, 0, 0.7352], ["Br", "4i", 0.3335, 0, 0.9863], ["Br", "4i", 0.3606, 0, 0.6612]], "relaxed_in": "r²SCAN+rVV10", "starting_structure": "a measured one from the Crystallography Open Database"}, "ground_state": {"method": "r²SCAN+rVV10", "program": "dft", "energy_above_hull_meV_per_atom": 248, "magnetic_order": "none"}, "notes_on_the_results": {"notes": ["Without the coupling, neither edge is a threefold level that lies clear of the other bands, so no split-off energy is given."]}, "run_times": {"this_property": ["r²SCAN single point (26 atoms, 24 k-points): 8 s on 4 vCPUs (AMD EPYC).", "r²SCAN single point (26 atoms, 96 k-points): 9 s on 16 vCPUs (Intel Xeon).", "r²SCAN single point with band energies, 2 runs (26 atoms, 24 k-points): 5 s (bands at 27 k-points) and 8 s (bands at 43 k-points) on 16 vCPUs (AMD EPYC).", "r²SCAN+SOC single point with band energies (26 atoms, 24 k-points, with a search for the band edges over many further k-points): 19 s on 16 vCPUs (AMD EPYC).", "Together these used 11 vCPU-minutes."]}}